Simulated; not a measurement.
{"material": "amorphous Ta₀.₉Lu₀.₁O₂.₄ on GaN", "family": "amorphous insulators on GaN and silicon carbide", "design": {"channel": "GaN", "host": "Ta", "guest": "Lu", "share": 0.1, "nitrogen": 0}, "what": "one periodic stack of amorphous Ta₀.₉Lu₀.₁O₂.₄ and GaN(0001), with two interfaces", "formula": "Ga120Lu3Ta27H18N120O81", "method": "Quenched from the melt with the learned potential PET-MAD, and partly relaxed in r²SCAN with the channel's inner planes held. The barriers use this stack's line-up, HSE06 edges for the channel, and dielectric-dependent PBE0 edges for the vibrating glass. The channel is two mirrored halves, whose backs are capped with hydrogen and face each other across a gap.", "check_against_measurements": {"summary": "Barriers for holes were compared with 18 photoemission values from three groups, mostly of simple oxides on GaN. A change of insulator within one group's values was 0.63 eV off, against 1.03 eV for predicting no change, but among the metal oxides alone it was hardly better than predicting no change. Barriers for electrons failed the same check (1.6 eV off, no better than no change), and oxynitrides, the interface's own dipole and the other properties are unchecked.", "properties": {"barrier for holes": {"bar": "missed, with an error in a change of 0.63 eV, where 0.5 was allowed and predicting no change gives 1.03", "least_change_taken_as_resolved": "0.65 eV"}}, "failed": {"barrier for electrons": "an error in a change of 1.63 eV, against a bar of 0.50 and 1.60 for predicting no change"}}, "known_limit": "Against 12 measured cases on GaN and SiC, ten of this method's conduction edges were within about 0.8 eV, as often high as low. MgO's was about 3 eV too low, and that of an oxide of Al and Ti 1.5 eV too high. So a change in the barrier for electrons between insulators was no better than predicting none.", "caveats": ["By our own rule, a cell is partly crystallised if its cations' strongest Bragg peak is over half a perfect crystal's. Glassy ones have 0.15 to 0.4 of it, and some lie between.", "The hybrid's gaps of these glasses can miss those of real films by about 2 eV either way. Silica's is 9.9 eV against a measured 8.9 (Afanas'ev and Stesmans, 2000), and MgO's barriers on GaN are 2.3 eV for holes and 0.1 for electrons, against a measured 1.2 and 2.8 (Supardan and colleagues, 2019)."], "against_photoemission": "This very pair wasn't compared. In the check's Ta₂O₅ on GaN, the insulator's conduction edge over the channel's valence edge is 0.78 eV above one group's measured value, and the barrier for holes is 0.44 eV above one group's measured value. This design may miss by another amount.", "quench_ps": 13.8, "partly_crystallised": false, "strongest_bragg_peak_of_the_cations": 0.382, "barriers_ev": {"electrons": 1.547, "holes": 0.949}, "r2scan_gap_at_one_k_point_ev": 2.397, "largest_force_left_ev_angstrom": 0.099, "structure_from_learned_potential": {"lattice_angstrom": [[9.567, 5.524, 0.0], [-9.567, 5.524, 0.0], [0.0, 0.0, 46.352]], "sites_fractional": [["Ga", 0.9977, 0.5029, 0.6045], ["Ga", 0.1648, 0.8332, 0.6023], ["Ga", 0.0036, 0.0049, 0.6055], ["Ga", 0.1669, 0.3372, 0.6031], ["Ga", 0.3317, 0.6669, 0.6035], ["Ga", 0.3353, 0.1706, 0.6038], ["Ga", 0.4998, 0.5055, 0.6057], ["Ga", 0.6656, 0.8383, 0.606], ["Ga", 0.4974, 0.0011, 0.6059], ["Ga", 0.6654, 0.3365, 0.6046], ["Ga", 0.8278, 0.6687, 0.6062], ["Ga", 0.8353, 0.1744, 0.6066], ["N", 0.1645, 0.6666, 0.5907], ["N", 0.3335, 0.0019, 0.5905], ["N", 0.1682, 0.1699, 0.5908], ["N", 0.3348, 0.5028, 0.59], ["N", 0.4995, 0.837, 0.5915], ["N", 0.5003, 0.3389, 0.5916], ["N", 0.6644, 0.6721, 0.5913], ["N", 0.8354, 0.0056, 0.5932], ["N", 0.6654, 0.1676, 0.592], ["N", 0.8303, 0.5042, 0.5913], ["N", 0.9957, 0.8339, 0.5916], ["N", 0.999, 0.3366, 0.5909], ["Ga", 0.1663, 0.666, 0.5487], ["Ga", 0.3342, 0.0005, 0.5488], ["Ga", 0.1668, 0.1668, 0.5489], ["Ga", 0.3343, 0.5004, 0.5487], ["Ga", 0.5005, 0.8342, 0.5494], ["Ga", 0.5003, 0.3347, 0.5493], ["Ga", 0.6662, 0.6673, 0.5495], ["Ga", 0.8336, 0.0008, 0.5501], ["Ga", 0.6666, 0.1664, 0.5497], ["Ga", 0.8328, 0.5009, 0.5493], ["Ga", 0.9984, 0.833, 0.5493], ["Ga", 0.9994, 0.3334, 0.5491], ["N", 0.0, 0.5, 0.5355], ["N", 0.1667, 0.8333, 0.5355], ["N", 0.0, 0.0, 0.5355], ["N", 0.1667, 0.3333, 0.5355], ["N", 0.3333, 0.6667, 0.5355], ["N", 0.3333, 0.1667, 0.5355], ["N", 0.5, 0.5, 0.5355], ["N", 0.6667, 0.8333, 0.5355], ["N", 0.5, 0.0, 0.5355], ["N", 0.6667, 0.3333, 0.5355], ["N", 0.8333, 0.6667, 0.5355], ["N", 0.8333, 0.1667, 0.5355], ["Ga", 0.0, 0.5, 0.4932], ["Ga", 0.1667, 0.8333, 0.4932], ["Ga", 0.0, 0.0, 0.4932], ["Ga", 0.1667, 0.3333, 0.4932], ["Ga", 0.3333, 0.6667, 0.4932], ["Ga", 0.3333, 0.1667, 0.4932], ["Ga", 0.5, 0.5, 0.4932], ["Ga", 0.6667, 0.8333, 0.4932], ["Ga", 0.5, 0.0, 0.4932], ["Ga", 0.6667, 0.3333, 0.4932], ["Ga", 0.8333, 0.6667, 0.4932], ["Ga", 0.8333, 0.1667, 0.4932], ["N", 0.1667, 0.6667, 0.4794], ["N", 0.3333, 1.0, 0.4794], ["N", 0.1667, 0.1667, 0.4794], ["N", 0.3333, 0.5, 0.4794], ["N", 0.5, 0.8333, 0.4794], ["N", 0.5, 0.3333, 0.4794], ["N", 0.6667, 0.6667, 0.4794], ["N", 0.8333, 1.0, 0.4794], ["N", 0.6667, 0.1667, 0.4794], ["N", 0.8333, 0.5, 0.4794], ["N", 0.0, 0.8333, 0.4794], ["N", 1.0, 0.3333, 0.4794], ["Ga", 0.1667, 0.6667, 0.4372], ["Ga", 0.3333, 1.0, 0.4372], ["Ga", 0.1667, 0.1667, 0.4372], ["Ga", 0.3333, 0.5, 0.4372], ["Ga", 0.5, 0.8333, 0.4372], ["Ga", 0.5, 0.3333, 0.4372], ["Ga", 0.6667, 0.6667, 0.4372], ["Ga", 0.8333, 1.0, 0.4372], ["Ga", 0.6667, 0.1667, 0.4372], ["Ga", 0.8333, 0.5, 0.4372], ["Ga", 0.0, 0.8333, 0.4372], ["Ga", 1.0, 0.3333, 0.4372], ["N", 0.0, 0.5, 0.4234], ["N", 0.1667, 0.8333, 0.4234], ["N", 0.0, 0.0, 0.4234], ["N", 0.1667, 0.3333, 0.4234], ["N", 0.3333, 0.6667, 0.4234], ["N", 0.3333, 0.1667, 0.4234], ["N", 0.5, 0.5, 0.4234], ["N", 0.6667, 0.8333, 0.4234], ["N", 0.5, 0.0, 0.4234], ["N", 0.6667, 0.3333, 0.4234], ["N", 0.8333, 0.6667, 0.4234], ["N", 0.8333, 0.1667, 0.4234], ["Ga", 0.0, 0.5, 0.3812], ["Ga", 0.1667, 0.8333, 0.3812], ["Ga", 0.0, 0.0, 0.3812], ["Ga", 0.1667, 0.3333, 0.3812], ["Ga", 0.3333, 0.6667, 0.3812], ["Ga", 0.3333, 0.1667, 0.3812], ["Ga", 0.5, 0.5, 0.3812], ["Ga", 0.6667, 0.8333, 0.3812], ["Ga", 0.5, 0.0, 0.3812], ["Ga", 0.6667, 0.3333, 0.3812], ["Ga", 0.8333, 0.6667, 0.3812], ["Ga", 0.8333, 0.1667, 0.3812], ["N", 0.1667, 0.6667, 0.3674], ["N", 0.3333, 1.0, 0.3674], ["N", 0.1667, 0.1667, 0.3674], ["N", 0.3333, 0.5, 0.3674], ["N", 0.5, 0.8333, 0.3674], ["N", 0.5, 0.3333, 0.3674], ["N", 0.6667, 0.6667, 0.3674], ["N", 0.8333, 1.0, 0.3674], ["N", 0.6667, 0.1667, 0.3674], ["N", 0.8333, 0.5, 0.3674], ["N", 0.0, 0.8333, 0.3674], ["N", 1.0, 0.3333, 0.3674], ["H", 0.3333, 1.0, 0.3454], ["H", 0.1667, 0.1667, 0.3454], ["H", 0.3333, 0.5, 0.3454], ["H", 0.5, 0.8333, 0.3454], ["H", 0.6667, 0.6667, 0.3454], ["H", 0.6667, 0.1667, 0.3454], ["H", 0.8333, 0.5, 0.3454], ["H", 0.0, 0.8333, 0.3454], ["H", 1.0, 0.3333, 0.3454], ["Ga", 0.9911, 0.4941, 0.0011], ["Ga", 0.162, 0.8307, 0.0025], ["Ga", 0.9953, 0.9986, 0.0008], ["Ga", 0.1619, 0.3355, 0.9994], ["Ga", 0.3313, 0.6661, 0.0011], ["Ga", 0.3302, 0.1656, 0.0009], ["Ga", 0.4941, 0.4958, 0.0005], ["Ga", 0.6643, 0.8353, 0.0005], ["Ga", 0.4944, 0.9986, 0.0009], ["Ga", 0.6592, 0.3302, 0.0005], ["Ga", 0.8287, 0.6637, 0.0019], ["Ga", 0.8307, 0.1641, 0.9984], ["N", 0.1609, 0.6614, 0.0136], ["N", 0.3297, 0.9998, 0.015], ["N", 0.1638, 0.1679, 0.0127], ["N", 0.3292, 0.4987, 0.014], ["N", 0.4978, 0.8341, 0.0147], ["N", 0.495, 0.3304, 0.0149], ["N", 0.6604, 0.666, 0.0132], ["N", 0.8294, 0.9997, 0.0144], ["N", 0.6642, 0.1648, 0.0127], ["N", 0.8267, 0.4954, 0.0152], ["N", 0.9952, 0.8321, 0.0144], ["N", 0.994, 0.3294, 0.0143], ["Ga", 0.1659, 0.6654, 0.0561], ["Ga", 0.3337, 0.0006, 0.0566], ["Ga", 0.1665, 0.1673, 0.0556], ["Ga", 0.3327, 0.4995, 0.056], ["Ga", 0.5002, 0.8338, 0.0563], ["Ga", 0.4997, 0.3329, 0.0564], ["Ga", 0.6655, 0.6667, 0.0559], ["Ga", 0.8327, 0.0005, 0.0561], ["Ga", 0.6672, 0.1667, 0.0554], ["Ga", 0.8325, 0.499, 0.0566], ["Ga", 0.9993, 0.8334, 0.0564], ["Ga", 0.999, 0.3323, 0.056], ["N", 0.0, 0.5, 0.0698], ["N", 0.1667, 0.8333, 0.0698], ["N", 0.0, 0.0, 0.0698], ["N", 0.1667, 0.3333, 0.0698], ["N", 0.3333, 0.6667, 0.0698], ["N", 0.3333, 0.1667, 0.0698], ["N", 0.5, 0.5, 0.0698], ["N", 0.6667, 0.8333, 0.0698], ["N", 0.5, 0.0, 0.0698], ["N", 0.6667, 0.3333, 0.0698], ["N", 0.8333, 0.6667, 0.0698], ["N", 0.8333, 0.1667, 0.0698], ["Ga", 0.0, 0.5, 0.1121], ["Ga", 0.1667, 0.8333, 0.1121], ["Ga", 0.0, 0.0, 0.1121], ["Ga", 0.1667, 0.3333, 0.1121], ["Ga", 0.3333, 0.6667, 0.1121], ["Ga", 0.3333, 0.1667, 0.1121], ["Ga", 0.5, 0.5, 0.1121], ["Ga", 0.6667, 0.8333, 0.1121], ["Ga", 0.5, 0.0, 0.1121], ["Ga", 0.6667, 0.3333, 0.1121], ["Ga", 0.8333, 0.6667, 0.1121], ["Ga", 0.8333, 0.1667, 0.1121], ["N", 0.1667, 0.6667, 0.1259], ["N", 0.3333, 1.0, 0.1259], ["N", 0.1667, 0.1667, 0.1259], ["N", 0.3333, 0.5, 0.1259], ["N", 0.5, 0.8333, 0.1259], ["N", 0.5, 0.3333, 0.1259], ["N", 0.6667, 0.6667, 0.1259], ["N", 0.8333, 1.0, 0.1259], ["N", 0.6667, 0.1667, 0.1259], ["N", 0.8333, 0.5, 0.1259], ["N", 0.0, 0.8333, 0.1259], ["N", 1.0, 0.3333, 0.1259], ["Ga", 0.1667, 0.6667, 0.1681], ["Ga", 0.3333, 1.0, 0.1681], ["Ga", 0.1667, 0.1667, 0.1681], ["Ga", 0.3333, 0.5, 0.1681], ["Ga", 0.5, 0.8333, 0.1681], ["Ga", 0.5, 0.3333, 0.1681], ["Ga", 0.6667, 0.6667, 0.1681], ["Ga", 0.8333, 1.0, 0.1681], ["Ga", 0.6667, 0.1667, 0.1681], ["Ga", 0.8333, 0.5, 0.1681], ["Ga", 0.0, 0.8333, 0.1681], ["Ga", 1.0, 0.3333, 0.1681], ["N", 0.0, 0.5, 0.1819], ["N", 0.1667, 0.8333, 0.1819], ["N", 0.0, 0.0, 0.1819], ["N", 0.1667, 0.3333, 0.1819], ["N", 0.3333, 0.6667, 0.1819], ["N", 0.3333, 0.1667, 0.1819], ["N", 0.5, 0.5, 0.1819], ["N", 0.6667, 0.8333, 0.1819], ["N", 0.5, 0.0, 0.1819], ["N", 0.6667, 0.3333, 0.1819], ["N", 0.8333, 0.6667, 0.1819], ["N", 0.8333, 0.1667, 0.1819], ["Ga", 0.0, 0.5, 0.2241], ["Ga", 0.1667, 0.8333, 0.2241], ["Ga", 0.0, 0.0, 0.2241], ["Ga", 0.1667, 0.3333, 0.2241], ["Ga", 0.3333, 0.6667, 0.2241], ["Ga", 0.3333, 0.1667, 0.2241], ["Ga", 0.5, 0.5, 0.2241], ["Ga", 0.6667, 0.8333, 0.2241], ["Ga", 0.5, 0.0, 0.2241], ["Ga", 0.6667, 0.3333, 0.2241], ["Ga", 0.8333, 0.6667, 0.2241], ["Ga", 0.8333, 0.1667, 0.2241], ["N", 0.1667, 0.6667, 0.2379], ["N", 0.3333, 1.0, 0.2379], ["N", 0.1667, 0.1667, 0.2379], ["N", 0.3333, 0.5, 0.2379], ["N", 0.5, 0.8333, 0.2379], ["N", 0.5, 0.3333, 0.2379], ["N", 0.6667, 0.6667, 0.2379], ["N", 0.8333, 1.0, 0.2379], ["N", 0.6667, 0.1667, 0.2379], ["N", 0.8333, 0.5, 0.2379], ["N", 0.0, 0.8333, 0.2379], ["N", 1.0, 0.3333, 0.2379], ["H", 0.3333, 1.0, 0.2599], ["H", 0.1667, 0.1667, 0.2599], ["H", 0.3333, 0.5, 0.2599], ["H", 0.5, 0.8333, 0.2599], ["H", 0.6667, 0.6667, 0.2599], ["H", 0.6667, 0.1667, 0.2599], ["H", 0.8333, 0.5, 0.2599], ["H", 0.0, 0.8333, 0.2599], ["H", 1.0, 0.3333, 0.2599], ["O", 0.4471, 0.3549, 0.7497], ["Ta", 0.4953, 0.8338, 0.9385], ["O", 0.9678, 0.9967, 0.962], ["O", 0.4812, 0.6723, 0.6848], ["O", 0.2666, 0.4616, 0.8549], ["Ta", 0.4731, 0.2098, 0.7772], ["O", 0.0709, 0.9003, 0.6963], ["O", 0.3385, 0.1561, 0.9597], ["Ta", 0.8523, 0.9949, 0.9328], ["O", 0.6405, 0.4525, 0.9148], ["O", 0.5468, 0.6468, 0.8618], ["O", 0.6345, 0.4142, 0.7991], ["Ta", 0.3162, 0.4972, 0.6674], ["O", 0.9354, 0.6288, 0.7955], ["Ta", 0.9933, 0.7963, 0.8884], ["O", 0.4667, 0.7095, 0.9084], ["O", 0.7551, 0.9348, 0.8551], ["Lu", 0.0764, 0.2736, 0.867], ["Ta", 0.4156, 0.4508, 0.8676], ["O", 0.1566, 0.1132, 0.7348], ["O", 0.1652, 0.8424, 0.642], ["O", 0.2097, 0.5257, 0.6944], ["O", 0.8283, 0.8617, 0.752], ["Ta", 0.4444, 0.8261, 0.6729], ["O", 0.1569, 0.665, 0.7383], ["O", 0.8438, 0.2005, 0.6464], ["Ta", 0.9064, 0.7713, 0.778], ["O", 0.792, 0.4569, 0.861], ["O", 0.3045, 0.1855, 0.7983], ["O", 0.8115, 0.8559, 0.6913], ["O", 0.8452, 0.3654, 0.9132], ["Ta", 0.2751, 0.3013, 0.7321], ["O", 0.0695, 0.6891, 0.8696], ["Ta", 0.3015, 0.9834, 0.9382], ["O", 0.6365, 0.3307, 0.9605], ["O", 0.6553, 0.3116, 0.7523], ["Ta", 0.0912, 0.4838, 0.729], ["O", 0.8075, 0.3393, 0.8118], ["O", 0.9353, 0.1011, 0.713], ["O", 0.8443, 0.1614, 0.9579], ["Ta", 0.4712, 0.3335, 0.9338], ["O", 0.9638, 0.492, 0.6434], ["Lu", 0.781, 0.0416, 0.6808], ["O", 0.1606, 0.9284, 0.9103], ["Ta", 0.9619, 0.493, 0.8788], ["O", 0.4994, 0.5291, 0.6457], ["O", 0.3128, 0.0279, 0.8492], ["O", 0.782, 0.5859, 0.753], ["Ta", 0.6678, 0.695, 0.6701], ["O", 0.0625, 0.948, 0.8603], ["O", 0.1776, 0.8509, 0.9636], ["O", 0.9466, 0.4575, 0.9616], ["O", 0.334, 0.6632, 0.643], ["O", 0.9571, 0.3625, 0.6991], ["O", 0.9238, 0.6294, 0.9127], ["Ta", 0.5119, 0.1762, 0.6718], ["O", 0.3071, 0.3502, 0.6939], ["O", 0.6033, 0.1776, 0.8647], ["Ta", 0.9556, 0.9505, 0.7224], ["O", 0.3685, 0.6952, 0.9623], ["O", 0.3374, 0.0496, 0.6913], ["O", 0.7742, 0.7763, 0.8059], ["O", 0.9847, 0.3856, 0.8525], ["O", 0.1897, 0.3677, 0.6417], ["Ta", 0.5852, 0.8235, 0.8757], ["Ta", 0.9937, 0.3341, 0.9356], ["O", 0.9378, 0.4152, 0.756], ["O", 0.4643, 0.447, 0.9622], ["O", 0.0359, 0.9191, 0.806], ["O", 0.3759, 0.3851, 0.9065], ["O", 0.8391, 0.736, 0.8612], ["O", 0.0161, 0.1091, 0.8329], ["O", 0.4705, 0.9835, 0.9607], ["Ta", 0.8175, 0.4462, 0.7802], ["O", 0.6743, 0.1833, 0.687], ["Lu", 0.2356, 0.8878, 0.7283], ["O", 0.3488, 0.1533, 0.6437], ["Ta", 0.1898, 0.0946, 0.8308], ["O", 0.473, 0.8891, 0.8615], ["O", 0.5251, 0.3091, 0.6976], ["Ta", 0.6665, 0.4536, 0.7226], ["O", 0.5167, 0.3782, 0.8487], ["O", 0.3873, 0.0506, 0.7558], ["O", 0.6717, 0.951, 0.91], ["O", 0.0491, 0.0265, 0.6448], ["Ta", 0.6516, 0.3286, 0.835], ["Ta", 0.8819, 0.8888, 0.8366], ["O", 0.5838, 0.9302, 0.6986], ["O", 0.6599, 0.849, 0.6467], ["Ta", 0.8434, 0.3589, 0.6694], ["O", 0.8017, 0.4724, 0.6969], ["O", 0.5322, 0.1565, 0.8096], ["O", 0.9693, 0.1685, 0.911], ["O", 0.0952, 0.4461, 0.9038], ["O", 0.0484, 0.8544, 0.7498], ["O", 0.1354, 0.3582, 0.9608], ["O", 0.3889, 0.9038, 0.9124], ["O", 0.1934, 0.4028, 0.7468], ["O", 0.7876, 0.6713, 0.6451], ["O", 0.6676, 0.8671, 0.9599], ["Ta", 0.4352, 0.0351, 0.8763], ["Ta", 0.1778, 0.987, 0.6629], ["O", 0.8818, 0.8723, 0.9107], ["O", 0.636, 0.5877, 0.7045], ["O", 0.6556, 0.3185, 0.6445], ["O", 0.4263, 0.1513, 0.9095], ["O", 0.8153, 0.6267, 0.9636], ["Ta", 0.7981, 0.487, 0.9387], ["O", 0.2976, 0.8045, 0.6929], ["O", 0.2541, 0.2346, 0.8586], ["O", 0.487, 0.992, 0.6467]]}, "structure_after_r2scan": {"lattice_angstrom": [[9.567, 5.524, 0.0], [-9.567, 5.524, 0.0], [0.0, 0.0, 46.352]], "sites_fractional": [["Ga", 0.0006, 0.5031, 0.6046], ["Ga", 0.168, 0.8336, 0.6022], ["Ga", 0.0071, 0.005, 0.6056], ["Ga", 0.1702, 0.3374, 0.6033], ["Ga", 0.3351, 0.6669, 0.6036], ["Ga", 0.3387, 0.1708, 0.6039], ["Ga", 0.5034, 0.5059, 0.6057], ["Ga", 0.6686, 0.8383, 0.6061], ["Ga", 0.5007, 0.001, 0.6058], ["Ga", 0.6687, 0.3364, 0.6048], ["Ga", 0.831, 0.6688, 0.606], ["Ga", 0.8385, 0.1742, 0.6066], ["N", 0.1677, 0.6668, 0.5908], ["N", 0.3367, 0.0022, 0.5905], ["N", 0.1715, 0.1703, 0.5909], ["N", 0.338, 0.5032, 0.59], ["N", 0.5026, 0.837, 0.5915], ["N", 0.5036, 0.3391, 0.5916], ["N", 0.6676, 0.6726, 0.5912], ["N", 0.8386, 0.0056, 0.5933], ["N", 0.6684, 0.1678, 0.592], ["N", 0.8331, 0.5041, 0.5914], ["N", 0.9988, 0.8342, 0.5915], ["N", 0.0024, 0.3371, 0.591], ["Ga", 0.1667, 0.666, 0.5489], ["Ga", 0.3346, 0.0006, 0.5489], ["Ga", 0.1672, 0.167, 0.5491], ["Ga", 0.3345, 0.5005, 0.5488], ["Ga", 0.5008, 0.8342, 0.5495], ["Ga", 0.5007, 0.3347, 0.5494], ["Ga", 0.6665, 0.6675, 0.5495], ["Ga", 0.834, 0.0009, 0.5502], ["Ga", 0.6669, 0.1665, 0.5498], ["Ga", 0.833, 0.5009, 0.5494], ["Ga", 0.9988, 0.8331, 0.5494], ["Ga", 0.9999, 0.3335, 0.5492], ["N", 0.0, 0.5, 0.5355], ["N", 0.1667, 0.8333, 0.5355], ["N", 0.0, 0.0, 0.5355], ["N", 0.1667, 0.3333, 0.5355], ["N", 0.3333, 0.6667, 0.5355], ["N", 0.3333, 0.1667, 0.5355], ["N", 0.5, 0.5, 0.5355], ["N", 0.6667, 0.8333, 0.5355], ["N", 0.5, 0.0, 0.5355], ["N", 0.6667, 0.3333, 0.5355], ["N", 0.8333, 0.6667, 0.5355], ["N", 0.8333, 0.1667, 0.5355], ["Ga", 0.0, 0.5, 0.4932], ["Ga", 0.1667, 0.8333, 0.4932], ["Ga", 0.0, 0.0, 0.4932], ["Ga", 0.1667, 0.3333, 0.4932], ["Ga", 0.3333, 0.6667, 0.4932], ["Ga", 0.3333, 0.1667, 0.4932], ["Ga", 0.5, 0.5, 0.4932], ["Ga", 0.6667, 0.8333, 0.4932], ["Ga", 0.5, 0.0, 0.4932], ["Ga", 0.6667, 0.3333, 0.4932], ["Ga", 0.8333, 0.6667, 0.4932], ["Ga", 0.8333, 0.1667, 0.4932], ["N", 0.1667, 0.6667, 0.4794], ["N", 0.3333, 1.0, 0.4794], ["N", 0.1667, 0.1667, 0.4794], ["N", 0.3333, 0.5, 0.4794], ["N", 0.5, 0.8333, 0.4794], ["N", 0.5, 0.3333, 0.4794], ["N", 0.6667, 0.6667, 0.4794], ["N", 0.8333, 1.0, 0.4794], ["N", 0.6667, 0.1667, 0.4794], ["N", 0.8333, 0.5, 0.4794], ["N", 0.0, 0.8333, 0.4794], ["N", 1.0, 0.3333, 0.4794], ["Ga", 0.1667, 0.6667, 0.4372], ["Ga", 0.3333, 1.0, 0.4372], ["Ga", 0.1667, 0.1667, 0.4372], ["Ga", 0.3333, 0.5, 0.4372], ["Ga", 0.5, 0.8333, 0.4372], ["Ga", 0.5, 0.3333, 0.4372], ["Ga", 0.6667, 0.6667, 0.4372], ["Ga", 0.8333, 1.0, 0.4372], ["Ga", 0.6667, 0.1667, 0.4372], ["Ga", 0.8333, 0.5, 0.4372], ["Ga", 0.0, 0.8333, 0.4372], ["Ga", 1.0, 0.3333, 0.4372], ["N", 0.0, 0.5, 0.4234], ["N", 0.1667, 0.8333, 0.4234], ["N", 0.0, 0.0, 0.4234], ["N", 0.1667, 0.3333, 0.4234], ["N", 0.3333, 0.6667, 0.4234], ["N", 0.3333, 0.1667, 0.4234], ["N", 0.5, 0.5, 0.4234], ["N", 0.6667, 0.8333, 0.4234], ["N", 0.5, 0.0, 0.4234], ["N", 0.6667, 0.3333, 0.4234], ["N", 0.8333, 0.6667, 0.4234], ["N", 0.8333, 0.1667, 0.4234], ["Ga", 0.0, 0.5, 0.3812], ["Ga", 0.1667, 0.8333, 0.3812], ["Ga", 0.0, 0.0, 0.3812], ["Ga", 0.1667, 0.3333, 0.3812], ["Ga", 0.3333, 0.6667, 0.3812], ["Ga", 0.3333, 0.1667, 0.3812], ["Ga", 0.5, 0.5, 0.3812], ["Ga", 0.6667, 0.8333, 0.3812], ["Ga", 0.5, 0.0, 0.3812], ["Ga", 0.6667, 0.3333, 0.3812], ["Ga", 0.8333, 0.6667, 0.3812], ["Ga", 0.8333, 0.1667, 0.3812], ["N", 0.1667, 0.6667, 0.3674], ["N", 0.3333, 1.0, 0.3674], ["N", 0.1667, 0.1667, 0.3674], ["N", 0.3333, 0.5, 0.3674], ["N", 0.5, 0.8333, 0.3674], ["N", 0.5, 0.3333, 0.3674], ["N", 0.6667, 0.6667, 0.3674], ["N", 0.8333, 1.0, 0.3674], ["N", 0.6667, 0.1667, 0.3674], ["N", 0.8333, 0.5, 0.3674], ["N", 0.0, 0.8333, 0.3674], ["N", 1.0, 0.3333, 0.3674], ["H", 0.3333, 1.0, 0.3454], ["H", 0.1667, 0.1667, 0.3454], ["H", 0.3333, 0.5, 0.3454], ["H", 0.5, 0.8333, 0.3454], ["H", 0.6667, 0.6667, 0.3454], ["H", 0.6667, 0.1667, 0.3454], ["H", 0.8333, 0.5, 0.3454], ["H", 0.0, 0.8333, 0.3454], ["H", 1.0, 0.3333, 0.3454], ["Ga", 0.9938, 0.4922, 0.001], ["Ga", 0.1645, 0.8297, 0.0022], ["Ga", 0.9976, 0.9973, 0.0009], ["Ga", 0.1646, 0.3336, 0.9997], ["Ga", 0.3341, 0.6648, 0.0009], ["Ga", 0.3329, 0.1638, 0.0005], ["Ga", 0.4961, 0.4935, 0.9999], ["Ga", 0.6673, 0.8337, 0.0004], ["Ga", 0.4973, 0.9967, 0.0006], ["Ga", 0.6622, 0.3289, 0.0004], ["Ga", 0.8316, 0.6619, 0.0013], ["Ga", 0.8333, 0.1623, 0.9981], ["N", 0.1636, 0.6604, 0.0134], ["N", 0.3326, 0.9986, 0.0149], ["N", 0.1668, 0.1663, 0.0128], ["N", 0.3322, 0.4975, 0.0138], ["N", 0.5006, 0.8326, 0.0146], ["N", 0.4975, 0.3288, 0.0147], ["N", 0.6631, 0.6638, 0.0129], ["N", 0.8318, 0.9985, 0.0144], ["N", 0.6669, 0.1634, 0.0127], ["N", 0.8293, 0.494, 0.0151], ["N", 0.9975, 0.8304, 0.0143], ["N", 0.9963, 0.3276, 0.0143], ["Ga", 0.1662, 0.6653, 0.056], ["Ga", 0.3339, 0.0006, 0.0565], ["Ga", 0.167, 0.1672, 0.0556], ["Ga", 0.3331, 0.4994, 0.0559], ["Ga", 0.5005, 0.8337, 0.0562], ["Ga", 0.4999, 0.3328, 0.0563], ["Ga", 0.6658, 0.6664, 0.0556], ["Ga", 0.8329, 0.0005, 0.056], ["Ga", 0.6675, 0.1665, 0.0553], ["Ga", 0.8327, 0.4989, 0.0564], ["Ga", 0.9994, 0.8331, 0.0563], ["Ga", 0.9991, 0.332, 0.0559], ["N", 0.0, 0.5, 0.0698], ["N", 0.1667, 0.8333, 0.0698], ["N", 0.0, 0.0, 0.0698], ["N", 0.1667, 0.3333, 0.0698], ["N", 0.3333, 0.6667, 0.0698], ["N", 0.3333, 0.1667, 0.0698], ["N", 0.5, 0.5, 0.0698], ["N", 0.6667, 0.8333, 0.0698], ["N", 0.5, 0.0, 0.0698], ["N", 0.6667, 0.3333, 0.0698], ["N", 0.8333, 0.6667, 0.0698], ["N", 0.8333, 0.1667, 0.0698], ["Ga", 0.0, 0.5, 0.1121], ["Ga", 0.1667, 0.8333, 0.1121], ["Ga", 0.0, 0.0, 0.1121], ["Ga", 0.1667, 0.3333, 0.1121], ["Ga", 0.3333, 0.6667, 0.1121], ["Ga", 0.3333, 0.1667, 0.1121], ["Ga", 0.5, 0.5, 0.1121], ["Ga", 0.6667, 0.8333, 0.1121], ["Ga", 0.5, 0.0, 0.1121], ["Ga", 0.6667, 0.3333, 0.1121], ["Ga", 0.8333, 0.6667, 0.1121], ["Ga", 0.8333, 0.1667, 0.1121], ["N", 0.1667, 0.6667, 0.1259], ["N", 0.3333, 1.0, 0.1259], ["N", 0.1667, 0.1667, 0.1259], ["N", 0.3333, 0.5, 0.1259], ["N", 0.5, 0.8333, 0.1259], ["N", 0.5, 0.3333, 0.1259], ["N", 0.6667, 0.6667, 0.1259], ["N", 0.8333, 1.0, 0.1259], ["N", 0.6667, 0.1667, 0.1259], ["N", 0.8333, 0.5, 0.1259], ["N", 0.0, 0.8333, 0.1259], ["N", 1.0, 0.3333, 0.1259], ["Ga", 0.1667, 0.6667, 0.1681], ["Ga", 0.3333, 1.0, 0.1681], ["Ga", 0.1667, 0.1667, 0.1681], ["Ga", 0.3333, 0.5, 0.1681], ["Ga", 0.5, 0.8333, 0.1681], ["Ga", 0.5, 0.3333, 0.1681], ["Ga", 0.6667, 0.6667, 0.1681], ["Ga", 0.8333, 1.0, 0.1681], ["Ga", 0.6667, 0.1667, 0.1681], ["Ga", 0.8333, 0.5, 0.1681], ["Ga", 0.0, 0.8333, 0.1681], ["Ga", 1.0, 0.3333, 0.1681], ["N", 0.0, 0.5, 0.1819], ["N", 0.1667, 0.8333, 0.1819], ["N", 0.0, 0.0, 0.1819], ["N", 0.1667, 0.3333, 0.1819], ["N", 0.3333, 0.6667, 0.1819], ["N", 0.3333, 0.1667, 0.1819], ["N", 0.5, 0.5, 0.1819], ["N", 0.6667, 0.8333, 0.1819], ["N", 0.5, 0.0, 0.1819], ["N", 0.6667, 0.3333, 0.1819], ["N", 0.8333, 0.6667, 0.1819], ["N", 0.8333, 0.1667, 0.1819], ["Ga", 0.0, 0.5, 0.2241], ["Ga", 0.1667, 0.8333, 0.2241], ["Ga", 0.0, 0.0, 0.2241], ["Ga", 0.1667, 0.3333, 0.2241], ["Ga", 0.3333, 0.6667, 0.2241], ["Ga", 0.3333, 0.1667, 0.2241], ["Ga", 0.5, 0.5, 0.2241], ["Ga", 0.6667, 0.8333, 0.2241], ["Ga", 0.5, 0.0, 0.2241], ["Ga", 0.6667, 0.3333, 0.2241], ["Ga", 0.8333, 0.6667, 0.2241], ["Ga", 0.8333, 0.1667, 0.2241], ["N", 0.1667, 0.6667, 0.2379], ["N", 0.3333, 1.0, 0.2379], ["N", 0.1667, 0.1667, 0.2379], ["N", 0.3333, 0.5, 0.2379], ["N", 0.5, 0.8333, 0.2379], ["N", 0.5, 0.3333, 0.2379], ["N", 0.6667, 0.6667, 0.2379], ["N", 0.8333, 1.0, 0.2379], ["N", 0.6667, 0.1667, 0.2379], ["N", 0.8333, 0.5, 0.2379], ["N", 0.0, 0.8333, 0.2379], ["N", 1.0, 0.3333, 0.2379], ["H", 0.3333, 1.0, 0.2599], ["H", 0.1667, 0.1667, 0.2599], ["H", 0.3333, 0.5, 0.2599], ["H", 0.5, 0.8333, 0.2599], ["H", 0.6667, 0.6667, 0.2599], ["H", 0.6667, 0.1667, 0.2599], ["H", 0.8333, 0.5, 0.2599], ["H", 0.0, 0.8333, 0.2599], ["H", 1.0, 0.3333, 0.2599], ["O", 0.4626, 0.3545, 0.7498], ["Ta", 0.502, 0.8272, 0.9383], ["O", 0.9739, 0.9925, 0.9621], ["O", 0.4908, 0.6703, 0.6848], ["O", 0.2797, 0.4547, 0.854], ["Ta", 0.4875, 0.2063, 0.7768], ["O", 0.0804, 0.8963, 0.6961], ["O", 0.3459, 0.1526, 0.9595], ["Ta", 0.8591, 0.9873, 0.9324], ["O", 0.6498, 0.4493, 0.9146], ["O", 0.5594, 0.6393, 0.8622], ["O", 0.6493, 0.4111, 0.7992], ["Ta", 0.3261, 0.4943, 0.6673], ["O", 0.9524, 0.6269, 0.7948], ["Ta", 0.005, 0.7898, 0.8878], ["O", 0.4729, 0.704, 0.9081], ["O", 0.7644, 0.9277, 0.855], ["Lu", 0.0898, 0.2673, 0.8669], ["Ta", 0.4275, 0.4427, 0.8669], ["O", 0.1705, 0.1122, 0.7339], ["O", 0.1739, 0.8431, 0.6419], ["O", 0.2203, 0.5238, 0.6942], ["O", 0.8415, 0.8585, 0.7517], ["Ta", 0.4559, 0.8253, 0.6727], ["O", 0.1701, 0.662, 0.7381], ["O", 0.8513, 0.2, 0.6463], ["Ta", 0.9202, 0.7682, 0.7776], ["O", 0.8041, 0.4495, 0.8613], ["O", 0.3183, 0.1806, 0.7979], ["O", 0.8215, 0.8559, 0.6912], ["O", 0.8537, 0.3596, 0.9131], ["Ta", 0.2896, 0.3006, 0.7322], ["O", 0.0811, 0.6832, 0.8692], ["Ta", 0.3116, 0.9803, 0.938], ["O", 0.6443, 0.3266, 0.9603], ["O", 0.6688, 0.3088, 0.7521], ["Ta", 0.1045, 0.4811, 0.7289], ["O", 0.8236, 0.3371, 0.8116], ["O", 0.9478, 0.1008, 0.7135], ["O", 0.8487, 0.1563, 0.9577], ["Ta", 0.4805, 0.3291, 0.9336], ["O", 0.9714, 0.4929, 0.6434], ["Lu", 0.7923, 0.0437, 0.6814], ["O", 0.1724, 0.9237, 0.9096], ["Ta", 0.9743, 0.487, 0.8789], ["O", 0.5083, 0.5278, 0.6456], ["O", 0.3269, 0.0227, 0.8482], ["O", 0.7942, 0.5839, 0.7533], ["Ta", 0.6773, 0.6951, 0.6704], ["O", 0.0751, 0.9416, 0.8599], ["O", 0.1862, 0.8492, 0.9634], ["O", 0.9531, 0.4528, 0.9617], ["O", 0.3444, 0.662, 0.643], ["O", 0.968, 0.3609, 0.6987], ["O", 0.9357, 0.6239, 0.9125], ["Ta", 0.5211, 0.1755, 0.6717], ["O", 0.322, 0.3516, 0.694], ["O", 0.616, 0.1702, 0.8644], ["Ta", 0.9686, 0.9496, 0.7222], ["O", 0.3735, 0.6908, 0.9622], ["O", 0.3461, 0.0481, 0.6909], ["O", 0.7891, 0.7748, 0.8056], ["O", 0.9988, 0.3806, 0.8525], ["O", 0.1979, 0.3644, 0.6418], ["Ta", 0.5938, 0.8162, 0.8755], ["Ta", 0.9992, 0.3271, 0.9358], ["O", 0.9493, 0.411, 0.7554], ["O", 0.4716, 0.4434, 0.9617], ["O", 0.0503, 0.9152, 0.8059], ["O", 0.3842, 0.3776, 0.9058], ["O", 0.8503, 0.7309, 0.8612], ["O", 0.0274, 0.1025, 0.8331], ["O", 0.4782, 0.9791, 0.9606], ["Ta", 0.8323, 0.4442, 0.78], ["O", 0.6837, 0.1822, 0.6867], ["Lu", 0.248, 0.8855, 0.7275], ["O", 0.3562, 0.1531, 0.6435], ["Ta", 0.2032, 0.0873, 0.8301], ["O", 0.4826, 0.8825, 0.861], ["O", 0.5349, 0.3075, 0.6978], ["Ta", 0.6742, 0.4509, 0.7232], ["O", 0.5297, 0.37, 0.8484], ["O", 0.4033, 0.0495, 0.7547], ["O", 0.6793, 0.9436, 0.9096], ["O", 0.0558, 0.0252, 0.6446], ["Ta", 0.6662, 0.3223, 0.8346], ["Ta", 0.8941, 0.8856, 0.8366], ["O", 0.5933, 0.9294, 0.6987], ["O", 0.665, 0.8483, 0.6467], ["Ta", 0.8529, 0.3599, 0.6697], ["O", 0.8099, 0.4697, 0.6973], ["O", 0.5484, 0.1517, 0.8088], ["O", 0.9772, 0.1622, 0.9113], ["O", 0.1043, 0.4402, 0.9042], ["O", 0.0624, 0.8536, 0.7496], ["O", 0.1408, 0.3517, 0.9609], ["O", 0.3988, 0.8991, 0.9121], ["O", 0.2064, 0.4002, 0.7468], ["O", 0.7954, 0.6721, 0.6449], ["O", 0.6738, 0.8609, 0.9598], ["Ta", 0.4472, 0.0298, 0.876], ["Ta", 0.1856, 0.9869, 0.6627], ["O", 0.893, 0.868, 0.9107], ["O", 0.6481, 0.5868, 0.7044], ["O", 0.6628, 0.3188, 0.6446], ["O", 0.4382, 0.1473, 0.9094], ["O", 0.8241, 0.6233, 0.9632], ["Ta", 0.8074, 0.4833, 0.9384], ["O", 0.3058, 0.8015, 0.6916], ["O", 0.2663, 0.2275, 0.858], ["O", 0.4962, 0.9915, 0.6466]]}, "definitions": "The barrier for holes is the channel's valence edge less the insulator's, and that for electrons is the insulator's conduction edge less the channel's. By our own rule, the glass's valence edge passes over one filled level for every 20 anions, which in oxides usually puts it 0.2 to 0.7 eV under the highest, and with nitrogen can put it further. Its conduction edge passes over up to as many empty levels that are spread over fewer than ten atoms.", "run_times": ["r²SCAN and HSE06 on the channel's crystal (4 atoms): 11 s on 16 vCPUs (Intel Xeon).", "melt, quench and vibrations of the glass with PET-MAD, 6 runs (102 atoms): 1,848 to 4,160 s each on 4 vCPUs (AMD EPYC).", "r²SCAN relaxation of the glass in the DFT code, 6 runs (102 atoms): 271 to 751 s each on 16 vCPUs (Intel Xeon).", "levels of the glass in the DFT code, once with HSE06 and twice with dielectric-dependent PBE0, 6 runs (102 atoms): 366 to 1,119 s each on 16 vCPUs (Intel Xeon).", "melt and quench of the insulator on the channel with PET-MAD, 10 runs (279 atoms): 1,160 to 2,276 s each on 16 vCPUs (AMD EPYC).", "r²SCAN relaxation of the stack in the DFT code, 10 runs (369 atoms): 397 to 1,451 s each on 16 vCPUs (Intel Xeon)."]}